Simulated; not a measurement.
{"formula": "HfRuPtCu", "space_group": "Pmmm", "property": "Mössbauer parameters", "of": {"nucleus": "99Ru"}, "method": {"name": "r²SCAN", "program": "dft", "known_error": "In our tests its isomer shifts missed 11 measured ones by 0.06 mm/s on average, of a range of 1.9."}, "notes": ["The parameters are for atoms at rest. Velocities are for the γ ray of 89.4 keV. The coupling is eQVzz, for the excited level's tabulated quadrupole moment Q of +231 mb (Stone, IAEA, INDC(NDS)-0833, 2021).", "The hyperfine field rests on the calculated magnetic order, leaves out its orbital and dipolar parts, which can be as large, and isn't given as a value. In our tests on two oxides, with parallel spins, it was 0.9 and 2.9 times the measured one.", "The isomer shift is against Ru metal, from the density at the nucleus by a straight line that is fitted to the measured shifts of 11 sites. Four of those are complex ions, which we calculated in salts of our own choice. We haven't compared this nucleus's calculated couplings with measured ones.", "Spin–orbit coupling is left out, which can move the gradients at and beside Hf and Pt. In our tests it moved some heavy elements' by next to nothing, and Bi's in Bi₂Se₃ by over half.", "The gradients are those of the magnetic state, whose order, uneven filling of the orbitals or slight distortion can give a site a gradient or an asymmetry that the structure's symmetry forbids.", "The remaining notes are on the crystal's structure and ground state.", "The magnetic orders were compared without spin–orbit coupling, which is strong on Ru, and can change which is lowest."], "caution": "The crystal's structure or ground state is in some doubt; see the notes after the results.", "values": {"sites": {"Ru": {"isomer_shift_mm_per_s": -0.29, "quadrupole_coupling_mm_per_s": -0.49, "Vzz_1e21_V_per_m2": -6.29, "asymmetry": 0.62, "Vzz_axis": "along c", "contact_hyperfine_field_T": null}}}, "structure": {"cell": {"a": 3.682, "b": 3.946, "c": 4.12}, "sites": [["Hf", "1a", 0, 0, 0], ["Ru", "1f", 0.5, 0.5, 0], ["Pt", "1d", 0.5, 0, 0.5], ["Cu", "1g", 0, 0.5, 0.5]], "relaxed_in": "r²SCAN", "starting_structure": "a calculated one from the Alexandria database"}, "ground_state": {"method": "r²SCAN", "program": "dft", "energy_above_hull_meV_per_atom": 75, "magnetic_order": "ferromagnetic"}, "notes_on_the_results": {"notes": ["At Ru the calculation gives a contact hyperfine field of −4.8 T, counted as positive along the crystal's net spin moment.", "By Löwdin's projections, Ru's d orbitals hold 7.54 electrons, and dxy + dx²−y² − (dxz + dyz)/2 − dz² is +0.07, with z along the axis of Vzz. These counts move charge from anions to cations, so they compare only between sites with like neighbours, and to about 0.03 electron. A positive imbalance makes Vzz more positive, but uneven p orbitals, which aren't counted, often outweigh it.", "The remaining notes are on the crystal's structure and ground state.", "DFT often gives a metal weak moments that the real one lacks, so this one's may not be real."]}, "run_times": {"this_property": ["r²SCAN single point with electric field gradients, 2 runs (4 atoms, spin-polarised): 83 s (6,630 k-points) and 2.5 min (15,960 k-points) on 16 vCPUs.", "r²SCAN single point (4 atoms, 3,432 k-points, spin-polarised): 37 s on 16 vCPUs (AMD EPYC).", "Together these used 72 vCPU-minutes."]}}